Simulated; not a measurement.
{"step": "MoH2Cp2* + H* → MoHCp2* + H2*", "abbreviations": {"Cp": "cyclopentadienyl, C5H5"}, "face": "hexagonal MoSi₂(10-11)", "about": "Part of a network of reactions for the thermal atomic layer deposition of MoSi2 on itself. The slab was cut from the crystal at rev-vdW-DF2's lattice (a = 4.612, c = 6.600 Å), and is 6.8 Å thick, with its lowest 45% of atoms held and Si outermost. In rev-vdW-DF2 it had the lowest surface energy, by only 0.7%, of 24 endings of 6 low-index faces that aren't polar, each in its smallest cell, at chemical potentials midway between those of the film's equilibria with its two neighbouring solids. In rev-vdW-DF2's tests of this slab with Cl, CO and an adatom, a finer k-mesh than the energies' moved an energy of adsorption by up to 0.02 eV (1.5%), a wider cell (where the site was the same) by 0.02 eV (1.3%), and more held layers by 0.03 eV (2.0%), where the percentages are of those energies' mean size. The solid MoSi2 of a cycle's reactions is the usual form, against which this one's static energy is +0.028 eV an atom in rev-vdW-DF2. The film is taken to be this form of the crystal, though it may grow in another, or be amorphous.", "method": "Plane-wave PAW DFT in our DFT code. rev-vdW-DF2 made the structures and vibrations, from starts that learned potentials proposed, and r²SCAN+rVV10, optB88-vdW and RPBE are single points on those structures. optB88-vdW is close kin to rev-vdW-DF2, so their agreement shows little, and RPBE has no dispersion, so it binds large fragments too weakly. A star marks what is adsorbed. Each fragment is alone in its cell on a clean face, where a film that grows is crowded and rough. Energies are electronic, with no zero-point energy unless they say so. The slab is Mo30Si70, with its lowest 45 atoms held, in a cell of 1.78 nm² by 25 Å, with a dipole correction. Its k-mesh is 2×2 shifted for structures and 2×2 shifted for energies, which are extrapolated from a Gaussian smearing of 0.2 eV. Each energy had a search for lower electronic states. rev-vdW-DF2's also tested for a magnet, and the other methods have spin only where it found one. Wavenumbers are with the slab held still, so by the reduced mass the stretch of a bond to one of its atoms is too low, by up to about half where that atom is much the lighter. Reactants and products are each at their lowest found, and apart, from runs that aren't among those timed here. For a metal complex that any cycle doses, a whole silane, H2, O2, O3 and N2O, that is only among the forms in which it lands from the gas. Atoms count as bonded within 1.22 times the sum of their covalent radii plus 0.1 Å, and hollows of different stacking aren't told apart.", "search": "The learned potential PET-MAD began 18 scans and 40 guesses with the bonds half made, and refined the lowest, which it also tried at 24 other places. Another learned potential climbed from 32 copies of the lowest tops. DFT tried 3 of the lowest paths, and a lower one may exist. Moves between sites and conformers are taken to be faster than the step. One calculator jumped between all these structures, which is the likely cause of any warning on its trajectory's energy.", "known_errors": ["Against 15 barriers of small molecules on Ru, Rh, Ir and NiAl, derived from measurements (three are those of functionals that match molecular beams, one of them RPBE), the mean absolute error was 0.41 eV (46% of the mean size) in rev-vdW-DF2, 0.50 (55%) in r²SCAN+rVV10, 0.35 (39%) in optB88-vdW and 0.16 (18%) in RPBE. On average rev-vdW-DF2 put the 7 from the gas 0.56 eV (77%) too low, the 5 splittings on the surface 0.29 eV (31%) too low and the 3 recombinations 0.28 eV (22%) too high. In rev-vdW-DF2, 29 differences between them of over 0.2 eV (0.87 on average) were 58% off, and 86% had the right sign. So rev-vdW-DF2 missed our pass mark (0.2 eV and 25%, with differences under 50% off and 85% right in sign). RPBE met it. Trends between faces are barely tested. No measured case had a halogen, a precursor or a large ligand, or was on Mo or a silicide.", "In all 26 whole reactions that were checked against tabulated enthalpies (of metal halides, carbonyls and RuO₄), all four methods put the way from the gaseous precursor to the film too far uphill, by a mean 1.6 to 1.9 eV a molecule (47% to 57% of the mean size). Their spread doesn't show this error, and how it's shared among the steps is unknown.", "A random 162 steps were searched again on PET-MAD alone, about three times as hard and from another seed. In rev-vdW-DF2 its top was over 0.1 eV lower (about 14% of a typical barrier) in 24, and that much higher in 11. Only 10 of the lower ones were converged saddles that lead to the products, and those were at most 0.5 eV lower.", "As a test of the program alone, VASP made r²SCAN+rVV10 single points on the same structures for 1099 steps of smaller fragments without spin. Its barriers differed from our DFT code's by a mean 0.004 eV (0.6% of their mean size), and by at most 0.03."], "outcome": "The top is a saddle that was converged on DFT's forces, with a negative curvature along its mode. DFT relaxations from its two sides gave the structures before and after it. Those could stop at 0.05 eV/Å, so either may be a shelf and no true minimum.", "top_above_the_reactants_eV": {"rev-vdW-DF2": 0.82, "r²SCAN+rVV10": 0.89, "optB88-vdW": 0.92, "RPBE": 0.88, "range": "0.10 eV, 11% of their mean size (0.10 eV without RPBE)"}, "reaction_energy_eV": {"rev-vdW-DF2": -0.3, "r²SCAN+rVV10": -0.39, "optB88-vdW": -0.1, "RPBE": 0.36, "range": "0.75 eV, 261% of their mean size (0.29 eV without RPBE)", "signs": "differ, but only by RPBE's"}, "rates": {"about": "By transition-state theory, at kT/h over the highest in free energy of the top and the two sides, with no tunnelling, diffusion or count of equivalent paths. Where two fragments meet, a constant is per site, and is to be multiplied by both coverages. The adsorbate's atoms vibrate harmonically on a rigid slab, with imaginary modes and those under 50 cm⁻¹ raised to that, which understates the entropy of what is loosely bound.", "°C": [200, 300, 400], "forward": {"rev-vdW-DF2_zero_point_change_to_the_top_eV": -0.01, "rev-vdW-DF2_prefactor_over_the_top_at_300_°C_per_s": "3.8e+12", "log10_rate_constant_per_s": {"rev-vdW-DF2": [3.9, 5.4, 6.5], "r²SCAN+rVV10": [3.2, 4.8, 6.0], "optB88-vdW": [2.9, 4.6, 5.8], "RPBE": [3.3, 4.9, 6.1], "range": [1.0, 0.8, 0.7], "range_without_RPBE": [1.0, 0.8, 0.7]}}, "backward": {"rev-vdW-DF2_zero_point_change_to_the_top_eV": 0.09, "rev-vdW-DF2_prefactor_over_the_top_at_300_°C_per_s": "2.4e+11", "log10_rate_constant_per_s": {"rev-vdW-DF2": [-1.2, 0.8, 2.3], "r²SCAN+rVV10": [-3.0, -0.7, 1.0], "optB88-vdW": [-0.2, 1.7, 3.0], "RPBE": [5.1, 6.1, 6.8], "range": [8.1, 6.8, 5.8], "range_without_RPBE": [2.8, 2.4, 2.0]}}}, "in_rev-vdW-DF2": {"apart": {"MoH2Cp2*": "H to 1 Si", "H*": "H to 1 Mo and 1 Si", "MoHCp2*": "Mo to 1 Mo and 4 Si; C to 1 Mo; C to 1 Mo and 1 Si; C to 1 Si; H to 1 Si", "H2*": "no bond to the slab"}, "along_the_path": {"before": {"eV_against_the_top_on_the_structures_mesh": -0.41, "parting_Mo1–H22_Å": 1.69, "forming_H22–H24_Å": 1.95, "bonded": "Mo to 1 Si; H to 1 Si"}, "top": {"eV_against_the_top_on_the_structures_mesh": 0.0, "parting_Mo1–H22_Å": 2.19, "forming_H22–H24_Å": 0.9, "bonded": "Mo to 1 Si; H to 1 Si"}, "after": {"eV_against_the_top_on_the_structures_mesh": -0.66, "parting_Mo1–H22_Å": 5.27, "forming_H22–H24_Å": 0.75, "bonded": "Mo to 1 Si; H to 1 Si"}}, "at_the_top": {"bonds_to_the_slab_Å": {"Mo1–Si(s)": [2.76], "H24–Si(s)": [1.82]}, "own_bonds_Å": {"Mo1–C2": 2.32, "Mo1–C4": 2.28, "C2–C4": 1.43, "Mo1–C6": 2.29, "C4–C6": 1.44, "Mo1–C8": 2.33, "C6–C8": 1.42, "Mo1–C10": 2.33, "C2–C10": 1.43, "C8–C10": 1.43, "Mo1–C12": 2.34, "Mo1–C14": 2.32, "C12–C14": 1.42, "Mo1–C16": 2.3, "C14–C16": 1.44, "Mo1–C18": 2.33, "C16–C18": 1.43, "Mo1–C20": 2.32, "C12–C20": 1.43, "C18–C20": 1.43, "Mo1–H23": 1.7}, "bader_charge_e": 0.28, "bader_charges_e": {"Mo1": 1.18, "C2": -0.12, "C4": -0.13, "C6": -0.13, "C8": -0.1, "C10": -0.14, "C12": -0.1, "C14": -0.12, "C16": -0.13, "C18": -0.12, "C20": -0.14}, "work_function_eV": {"clean": 5.08, "with_it": 3.54}, "largest_move_of_a_slab_atom_Å": 0.27, "wavenumbers_cm-1": "264i 42 54 56 63 75 93 108 183 191 310 330 352 375 386 404 494 577 581 591 593 600 750 773 793 817 818 821 824 827 833 838 848 865 888 906 917 930 943 983 987 1004 1006 1040 1047 1048 1049 1055 1109 1113 1240 1242 1348 1352 1358 1364 1400 1401 1414 1421 1807 1982 3064 3102 3133 3135 3141 3143 3148 3151 3156 3159", "structure_Å": "Mo1 0.00 0.00 2.80; C2 -0.33 -2.27 3.17; H3 -1.26 -2.80 2.97; C4 0.08 -1.64 4.38; H5 -0.51 -1.59 5.30; C6 1.40 -1.12 4.21; H7 2.00 -0.61 4.96; C8 1.83 -1.45 2.90; H9 2.79 -1.21 2.45; C10 0.76 -2.13 2.25; H11 0.76 -2.52 1.23; C12 0.10 2.28 3.33; H13 0.99 2.88 3.15; C14 -0.20 1.55 4.51; H15 0.41 1.49 5.40; C16 -1.47 0.91 4.32; H17 -1.99 0.30 5.05; C18 -1.96 1.24 3.02; H19 -2.92 0.97 2.59; C20 -0.96 2.07 2.41; H21 -1.02 2.52 1.42; H22 -1.73 -0.84 1.76; H23 1.39 0.70 2.12; H24 -2.37 -1.19 1.23; Si(s) -0.10 -0.08 0.04; Si(s) -2.26 -1.49 -0.57"}}, "notes": ["MoH2Cp2* is taken as it lands from the gas, with no full bond from its Mo to the slab. A form with one may be much lower, and may be the one in which it lands on another face.", "Whatever has over nine atoms other than H is in a wider cell than the rest. Each energy is taken against its own cell's clean slab."], "doubts": ["Some of these results are doubtful; see the notes after them."], "notes_on_the_results": {"doubts": ["MoHCp2* moves an atom of the slab by 0.9 Å, so it doesn't simply lie on the face as that was cut."]}, "run_times": ["a search for a fragment's poses with the learned potential PET-MAD (123 atoms): 1,763 s on 16 vCPUs (AMD EPYC).", "a search for a step's saddles with the learned potential PET-MAD (124 atoms): 3,332 s on 16 vCPUs (AMD EPYC).", "rev-vdW-DF2 search for a saddle and its ends in our DFT code, with the learned potential PET-MAD choosing the steps, 2 runs (124 atoms): 1,487 to 1,733 s each on 16 vCPUs (AMD EPYC, Intel Xeon).", "rev-vdW-DF2 relaxation of a slab in our DFT code (100 atoms): 159 s on 16 vCPUs (Intel Xeon).", "rev-vdW-DF2 single point on a slab in our DFT code, with a search for lower electronic states, 3 runs (100 to 124 atoms): 22 to 155 s each on 16 vCPUs (AMD EPYC, Intel Xeon).", "r²SCAN+rVV10 single point on a slab in our DFT code, with a search for lower electronic states, 2 runs (100 to 124 atoms): 117 to 290 s each on 16 vCPUs (AMD EPYC, Intel Xeon).", "optB88-vdW single point on a slab in our DFT code, with a search for lower electronic states, 2 runs (100 to 124 atoms): 34 to 286 s each on 16 vCPUs (AMD EPYC, Intel Xeon).", "RPBE single point on a slab in our DFT code, with a search for lower electronic states, 2 runs (100 to 124 atoms): 27 to 46 s each on 16 vCPUs (AMD EPYC, Intel Xeon).", "searches for saddles and their ends with a learned potential, and not DFT (124 atoms): 26 s on one shared H100.", "rev-vdW-DF2 force constants of an adsorbate by finite differences in our DFT code, 4 runs (124 atoms): 877 to 1,584 s each on 16 vCPUs (AMD EPYC, Intel Xeon)."]}